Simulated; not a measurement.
{"series": "On α-AlF₃(01-12) at its fivefold site, AlCl(CH₃)₂ hands one CH₃ after another to one Al atom", "what_changes": "the number that the atom has already", "about": "These values are gathered from the members' own records, and the series may have further members that aren't given here. A pair of members is compared in the methods that have both. The methods disagree on it if two put it in opposite orders, each by more than any stated margin, and it's otherwise too close to tell if one is within that margin. Signs are counted likewise. A percentage is null where the mean size is within the margin. Agreement between methods doesn't show that they're right.", "quantities": [{"quantity": "the adsorption energy, in eV", "methods_and_checks": ["A model of a step in thermal atomic layer etching. Materials and reagents are varied systematically, so this pair needn't be a known or workable etch. A star marks what is bound to the surface. Each gas is the one written molecule, though some would condense or form dimers, as those of Al and Ga do strongly. Plane-wave PAW DFT on slabs in the DFT code, with no zero-point terms. A learned potential proposed the structures, r²SCAN+rVV10 converged them, and any other method is a single point on those. This sort missed our check against the temperatures at which chlorosilanes begin to exchange Cl for F on fluoride powders, which tests only an order. Over 14 cases, the path's highest point over the free reagent in r²SCAN+rVV10 put 16 of 22 like pairs (73%) in the measured order, where the mark was 75% and chance gives 50%. No other reagent or sort of surface was tested. Si(CH₃)₄, which doesn't react, lay above SiCl₄ on 5 of the 5 fluorides that have both values, where the mark was 5 of 6. No single step's measured barrier was found. RPBE has no dispersion term, so can put a state that dispersion binds, as it does a large adsorbed molecule, far too high. The methods' agreement is therefore also counted without it. A search with twice the effort and another seed led DFT to a highest saddle or a product over 0.1 eV lower in 8 of 28 repeated cases (by up to 1.19 eV), and to another sort of outcome in 3. On bare oxides alone, it found a lower one in 4 of 7. "], "members": [{"member": "0", "note": "F* + AlCl(CH₃)₂ → CH₃* + AlFCl(CH₃). The gas is bound as an adduct, by its Al to the surface's F.", "r²SCAN+rVV10": -2.2, "HSE06-D3(BJ)": -2.12, "rev-vdW-DF2": -1.89, "RPBE": -1.0, "ωB97M-V": -2.14}, {"member": "1", "note": "F* + AlCl(CH₃)₂ → CH₃* + AlFCl(CH₃). The gas is bound as an adduct, by its Al to the surface's F. Once the gas had left, the ligand moved to another atom. Its starting surface may be metastable. Its own record lists a doubt.", "r²SCAN+rVV10": -2.34, "HSE06-D3(BJ)": -2.26, "rev-vdW-DF2": -2.04, "RPBE": -1.17, "ωB97M-V": -2.29}, {"member": "2", "note": "No reliable value was found."}], "agreement": {"margin": 0.03, "all methods but RPBE": {"on_each_member's_sign": {"agree": 2, "disagree": 0}, "on_each_pair's_order": {"agree": 1, "disagree": 0}}, "all methods": {"on_each_member's_sign": {"agree": 2, "disagree": 0}, "on_each_pair's_order": {"agree": 1, "disagree": 0}}, "HSE06-D3(BJ) against r²SCAN+rVV10": {"on_each_member's_sign": {"agree": 2, "disagree": 0}, "on_each_pair's_order": {"agree": 1, "disagree": 0}, "mean_difference": 0.08, "mean_absolute_difference_as_percent_of_the_mean_size": 3.5, "mean_absolute_difference_in_changes_between_members_as_percent_of_their_mean_size": 0.0}, "rev-vdW-DF2 against r²SCAN+rVV10": {"on_each_member's_sign": {"agree": 2, "disagree": 0}, "on_each_pair's_order": {"agree": 1, "disagree": 0}, "mean_difference": 0.305, "mean_absolute_difference_as_percent_of_the_mean_size": 13.4, "mean_absolute_difference_in_changes_between_members_as_percent_of_their_mean_size": 7.1}, "ωB97M-V against r²SCAN+rVV10": {"on_each_member's_sign": {"agree": 2, "disagree": 0}, "on_each_pair's_order": {"agree": 1, "disagree": 0}, "mean_difference": 0.055, "mean_absolute_difference_as_percent_of_the_mean_size": 2.4, "mean_absolute_difference_in_changes_between_members_as_percent_of_their_mean_size": 7.1}, "RPBE against r²SCAN+rVV10": {"on_each_member's_sign": {"agree": 2, "disagree": 0}, "on_each_pair's_order": {"agree": 1, "disagree": 0}, "mean_difference": 1.19, "mean_absolute_difference_as_percent_of_the_mean_size": 52.2, "mean_absolute_difference_in_changes_between_members_as_percent_of_their_mean_size": 21.4}}}]}